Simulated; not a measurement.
{"material": "amorphous Al₀.₅Y₀.₅O₀.₉₁N₀.₃₉ on GaN", "family": "amorphous insulators on GaN and silicon carbide", "design": {"channel": "GaN", "host": "Al", "guest": "Y", "share": 0.5, "nitrogen": 0.3}, "what": "one periodic stack of amorphous Al₀.₅Y₀.₅O₀.₉₁N₀.₃₉ and GaN(0001), with two interfaces", "formula": "Al26Ga120Y26H18N142O54", "method": "Quenched from the melt with the learned potential PET-MAD, and partly relaxed in r²SCAN with the channel's inner planes held. The barriers use this stack's line-up, HSE06 edges for the channel, and dielectric-dependent PBE0 edges for the vibrating glass. The channel is two mirrored halves, whose backs are capped with hydrogen and face each other across a gap.", "check_against_measurements": {"summary": "Barriers for holes were compared with 18 photoemission values from three groups, mostly of simple oxides on GaN. A change of insulator within one group's values was 0.63 eV off, against 1.03 eV for predicting no change, but among the metal oxides alone it was hardly better than predicting no change. Barriers for electrons failed the same check (1.6 eV off, no better than no change), and oxynitrides, the interface's own dipole and the other properties are unchecked.", "properties": {"barrier for holes": {"bar": "missed, with an error in a change of 0.63 eV, where 0.5 was allowed and predicting no change gives 1.03", "least_change_taken_as_resolved": "0.65 eV"}}, "failed": {"barrier for electrons": "an error in a change of 1.63 eV, against a bar of 0.50 and 1.60 for predicting no change"}}, "known_limit": "Against 12 measured cases on GaN and SiC, ten of this method's conduction edges were within about 0.8 eV, as often high as low. MgO's was about 3 eV too low, and that of an oxide of Al and Ti 1.5 eV too high. So a change in the barrier for electrons between insulators was no better than predicting none.", "caveats": ["By our own rule, a cell is partly crystallised if its cations' strongest Bragg peak is over half a perfect crystal's. Glassy ones have 0.15 to 0.4 of it, and some lie between.", "The hybrid's gaps of these glasses can miss those of real films by about 2 eV either way. Silica's is 9.9 eV against a measured 8.9 (Afanas'ev and Stesmans, 2000), and MgO's barriers on GaN are 2.3 eV for holes and 0.1 for electrons, against a measured 1.2 and 2.8 (Supardan and colleagues, 2019)."], "against_photoemission": "This very pair wasn't compared. In the check's Al₂O₃ on GaN, the insulator's conduction edge over the channel's valence edge is 0.13 eV above the median of 3 series of measurements (whose values span 0.8 eV), and the barrier for holes is within 0.1 eV of the median of 2 series of measurements (whose values span 0.8 eV). In the check's Al₀.₆₄Ti₀.₃₆O₁.₆₈ on GaN, the insulator's conduction edge over the channel's valence edge is 1.55 eV above one group's measured value, and the barrier for holes is 0.66 eV above one group's measured value. Nitrogen moves the valence edge, and this design may miss by another amount.", "quench_ps": 13.8, "partly_crystallised": false, "strongest_bragg_peak_of_the_cations": 0.342, "barriers_ev": {"electrons": 1.325, "holes": 0.083}, "r2scan_gap_at_one_k_point_ev": 1.603, "largest_force_left_ev_angstrom": 0.068, "structure_from_learned_potential": {"lattice_angstrom": [[9.567, 5.524, 0.0], [-9.567, 5.524, 0.0], [0.0, 0.0, 47.181]], "sites_fractional": [["Ga", 0.0011, 0.5032, 0.596], ["Ga", 0.167, 0.8329, 0.5863], ["Ga", 0.9984, 0.0009, 0.5977], ["Ga", 0.1617, 0.3377, 0.5988], ["Ga", 0.3306, 0.6722, 0.5912], ["Ga", 0.3399, 0.1727, 0.596], ["Ga", 0.4979, 0.5064, 0.5965], ["Ga", 0.6701, 0.8365, 0.5978], ["Ga", 0.5045, 0.0073, 0.5946], ["Ga", 0.6686, 0.3377, 0.5918], ["Ga", 0.8318, 0.6656, 0.598], ["Ga", 0.8324, 0.1664, 0.5915], ["N", 0.1611, 0.6648, 0.5781], ["N", 0.3348, 0.0033, 0.5812], ["N", 0.1687, 0.1703, 0.5836], ["N", 0.3299, 0.5019, 0.5818], ["N", 0.5046, 0.839, 0.5815], ["N", 0.4999, 0.3401, 0.5814], ["N", 0.6672, 0.6692, 0.5826], ["N", 0.8339, 0.998, 0.5806], ["N", 0.6662, 0.1694, 0.5795], ["N", 0.8365, 0.5051, 0.5806], ["N", 0.9986, 0.8339, 0.582], ["N", 0.0004, 0.3369, 0.5811], ["Ga", 0.1652, 0.6643, 0.5376], ["Ga", 0.3356, 0.0026, 0.5389], ["Ga", 0.1663, 0.1673, 0.5413], ["Ga", 0.3326, 0.4986, 0.5402], ["Ga", 0.5024, 0.8348, 0.5399], ["Ga", 0.4997, 0.3349, 0.5398], ["Ga", 0.6667, 0.667, 0.5409], ["Ga", 0.8331, 0.9986, 0.5398], ["Ga", 0.667, 0.1671, 0.5387], ["Ga", 0.8349, 0.5018, 0.5398], ["Ga", 0.9967, 0.8332, 0.5396], ["Ga", 0.0013, 0.3345, 0.5399], ["N", 0.0, 0.5, 0.5261], ["N", 0.1667, 0.8333, 0.5261], ["N", 0.0, 0.0, 0.5261], ["N", 0.1667, 0.3333, 0.5261], ["N", 0.3333, 0.6667, 0.5261], ["N", 0.3333, 0.1667, 0.5261], ["N", 0.5, 0.5, 0.5261], ["N", 0.6667, 0.8333, 0.5261], ["N", 0.5, 0.0, 0.5261], ["N", 0.6667, 0.3333, 0.5261], ["N", 0.8333, 0.6667, 0.5261], ["N", 0.8333, 0.1667, 0.5261], ["Ga", 0.0, 0.5, 0.4846], ["Ga", 0.1667, 0.8333, 0.4846], ["Ga", 0.0, 0.0, 0.4846], ["Ga", 0.1667, 0.3333, 0.4846], ["Ga", 0.3333, 0.6667, 0.4846], ["Ga", 0.3333, 0.1667, 0.4846], ["Ga", 0.5, 0.5, 0.4846], ["Ga", 0.6667, 0.8333, 0.4846], ["Ga", 0.5, 0.0, 0.4846], ["Ga", 0.6667, 0.3333, 0.4846], ["Ga", 0.8333, 0.6667, 0.4846], ["Ga", 0.8333, 0.1667, 0.4846], ["N", 0.1667, 0.6667, 0.471], ["N", 0.3333, 1.0, 0.471], ["N", 0.1667, 0.1667, 0.471], ["N", 0.3333, 0.5, 0.471], ["N", 0.5, 0.8333, 0.471], ["N", 0.5, 0.3333, 0.471], ["N", 0.6667, 0.6667, 0.471], ["N", 0.8333, 1.0, 0.471], ["N", 0.6667, 0.1667, 0.471], ["N", 0.8333, 0.5, 0.471], ["N", 0.0, 0.8333, 0.471], ["N", 1.0, 0.3333, 0.471], ["Ga", 0.1667, 0.6667, 0.4295], ["Ga", 0.3333, 1.0, 0.4295], ["Ga", 0.1667, 0.1667, 0.4295], ["Ga", 0.3333, 0.5, 0.4295], ["Ga", 0.5, 0.8333, 0.4295], ["Ga", 0.5, 0.3333, 0.4295], ["Ga", 0.6667, 0.6667, 0.4295], ["Ga", 0.8333, 1.0, 0.4295], ["Ga", 0.6667, 0.1667, 0.4295], ["Ga", 0.8333, 0.5, 0.4295], ["Ga", 0.0, 0.8333, 0.4295], ["Ga", 1.0, 0.3333, 0.4295], ["N", 0.0, 0.5, 0.416], ["N", 0.1667, 0.8333, 0.416], ["N", 0.0, 0.0, 0.416], ["N", 0.1667, 0.3333, 0.416], ["N", 0.3333, 0.6667, 0.416], ["N", 0.3333, 0.1667, 0.416], ["N", 0.5, 0.5, 0.416], ["N", 0.6667, 0.8333, 0.416], ["N", 0.5, 0.0, 0.416], ["N", 0.6667, 0.3333, 0.416], ["N", 0.8333, 0.6667, 0.416], ["N", 0.8333, 0.1667, 0.416], ["Ga", 0.0, 0.5, 0.3745], ["Ga", 0.1667, 0.8333, 0.3745], ["Ga", 0.0, 0.0, 0.3745], ["Ga", 0.1667, 0.3333, 0.3745], ["Ga", 0.3333, 0.6667, 0.3745], ["Ga", 0.3333, 0.1667, 0.3745], ["Ga", 0.5, 0.5, 0.3745], ["Ga", 0.6667, 0.8333, 0.3745], ["Ga", 0.5, 0.0, 0.3745], ["Ga", 0.6667, 0.3333, 0.3745], ["Ga", 0.8333, 0.6667, 0.3745], ["Ga", 0.8333, 0.1667, 0.3745], ["N", 0.1667, 0.6667, 0.3609], ["N", 0.3333, 1.0, 0.3609], ["N", 0.1667, 0.1667, 0.3609], ["N", 0.3333, 0.5, 0.3609], ["N", 0.5, 0.8333, 0.3609], ["N", 0.5, 0.3333, 0.3609], ["N", 0.6667, 0.6667, 0.3609], ["N", 0.8333, 1.0, 0.3609], ["N", 0.6667, 0.1667, 0.3609], ["N", 0.8333, 0.5, 0.3609], ["N", 0.0, 0.8333, 0.3609], ["N", 1.0, 0.3333, 0.3609], ["H", 0.3333, 1.0, 0.3393], ["H", 0.1667, 0.1667, 0.3393], ["H", 0.3333, 0.5, 0.3393], ["H", 0.5, 0.8333, 0.3393], ["H", 0.6667, 0.6667, 0.3393], ["H", 0.6667, 0.1667, 0.3393], ["H", 0.8333, 0.5, 0.3393], ["H", 0.0, 0.8333, 0.3393], ["H", 1.0, 0.3333, 0.3393], ["Ga", 0.9957, 0.5035, 0.9987], ["Ga", 0.1652, 0.8359, 0.9973], ["Ga", 0.9964, 0.9985, 0.9988], ["Ga", 0.1657, 0.3314, 0.0077], ["Ga", 0.3283, 0.6658, 0.004], ["Ga", 0.3367, 0.1701, 0.9965], ["Ga", 0.5003, 0.4963, 0.0008], ["Ga", 0.6627, 0.8309, 0.0024], ["Ga", 0.5, 0.9997, 0.0015], ["Ga", 0.6641, 0.3343, 0.9972], ["Ga", 0.8308, 0.6649, 0.0003], ["Ga", 0.8346, 0.1652, 0.9989], ["N", 0.1605, 0.6686, 0.0135], ["N", 0.3313, 0.0002, 0.0122], ["N", 0.1648, 0.1634, 0.013], ["N", 0.3336, 0.4984, 0.0142], ["N", 0.4976, 0.8327, 0.0156], ["N", 0.4999, 0.3315, 0.014], ["N", 0.6644, 0.6647, 0.0146], ["N", 0.8319, 0.9987, 0.0135], ["N", 0.6688, 0.1692, 0.0127], ["N", 0.8294, 0.4977, 0.0136], ["N", 0.9993, 0.834, 0.0131], ["N", 1.0, 0.3366, 0.013], ["Ga", 0.1644, 0.6675, 0.0549], ["Ga", 0.3324, 0.9997, 0.0541], ["Ga", 0.167, 0.1637, 0.0553], ["Ga", 0.3355, 0.501, 0.0564], ["Ga", 0.5005, 0.8343, 0.0562], ["Ga", 0.5005, 0.3324, 0.0547], ["Ga", 0.667, 0.6662, 0.0555], ["Ga", 0.8338, 0.0001, 0.055], ["Ga", 0.6671, 0.168, 0.0544], ["Ga", 0.832, 0.4992, 0.0546], ["Ga", 0.0002, 0.8331, 0.0544], ["Ga", 0.9979, 0.3341, 0.0555], ["N", 0.0, 0.5, 0.0686], ["N", 0.1667, 0.8333, 0.0686], ["N", 0.0, 0.0, 0.0686], ["N", 0.1667, 0.3333, 0.0686], ["N", 0.3333, 0.6667, 0.0686], ["N", 0.3333, 0.1667, 0.0686], ["N", 0.5, 0.5, 0.0686], ["N", 0.6667, 0.8333, 0.0686], ["N", 0.5, 0.0, 0.0686], ["N", 0.6667, 0.3333, 0.0686], ["N", 0.8333, 0.6667, 0.0686], ["N", 0.8333, 0.1667, 0.0686], ["Ga", 0.0, 0.5, 0.1101], ["Ga", 0.1667, 0.8333, 0.1101], ["Ga", 0.0, 0.0, 0.1101], ["Ga", 0.1667, 0.3333, 0.1101], ["Ga", 0.3333, 0.6667, 0.1101], ["Ga", 0.3333, 0.1667, 0.1101], ["Ga", 0.5, 0.5, 0.1101], ["Ga", 0.6667, 0.8333, 0.1101], ["Ga", 0.5, 0.0, 0.1101], ["Ga", 0.6667, 0.3333, 0.1101], ["Ga", 0.8333, 0.6667, 0.1101], ["Ga", 0.8333, 0.1667, 0.1101], ["N", 0.1667, 0.6667, 0.1237], ["N", 0.3333, 1.0, 0.1237], ["N", 0.1667, 0.1667, 0.1237], ["N", 0.3333, 0.5, 0.1237], ["N", 0.5, 0.8333, 0.1237], ["N", 0.5, 0.3333, 0.1237], ["N", 0.6667, 0.6667, 0.1237], ["N", 0.8333, 1.0, 0.1237], ["N", 0.6667, 0.1667, 0.1237], ["N", 0.8333, 0.5, 0.1237], ["N", 0.0, 0.8333, 0.1237], ["N", 1.0, 0.3333, 0.1237], ["Ga", 0.1667, 0.6667, 0.1651], ["Ga", 0.3333, 1.0, 0.1651], ["Ga", 0.1667, 0.1667, 0.1651], ["Ga", 0.3333, 0.5, 0.1651], ["Ga", 0.5, 0.8333, 0.1651], ["Ga", 0.5, 0.3333, 0.1651], ["Ga", 0.6667, 0.6667, 0.1651], ["Ga", 0.8333, 1.0, 0.1651], ["Ga", 0.6667, 0.1667, 0.1651], ["Ga", 0.8333, 0.5, 0.1651], ["Ga", 0.0, 0.8333, 0.1651], ["Ga", 1.0, 0.3333, 0.1651], ["N", 0.0, 0.5, 0.1787], ["N", 0.1667, 0.8333, 0.1787], ["N", 0.0, 0.0, 0.1787], ["N", 0.1667, 0.3333, 0.1787], ["N", 0.3333, 0.6667, 0.1787], ["N", 0.3333, 0.1667, 0.1787], ["N", 0.5, 0.5, 0.1787], ["N", 0.6667, 0.8333, 0.1787], ["N", 0.5, 0.0, 0.1787], ["N", 0.6667, 0.3333, 0.1787], ["N", 0.8333, 0.6667, 0.1787], ["N", 0.8333, 0.1667, 0.1787], ["Ga", 0.0, 0.5, 0.2202], ["Ga", 0.1667, 0.8333, 0.2202], ["Ga", 0.0, 0.0, 0.2202], ["Ga", 0.1667, 0.3333, 0.2202], ["Ga", 0.3333, 0.6667, 0.2202], ["Ga", 0.3333, 0.1667, 0.2202], ["Ga", 0.5, 0.5, 0.2202], ["Ga", 0.6667, 0.8333, 0.2202], ["Ga", 0.5, 0.0, 0.2202], ["Ga", 0.6667, 0.3333, 0.2202], ["Ga", 0.8333, 0.6667, 0.2202], ["Ga", 0.8333, 0.1667, 0.2202], ["N", 0.1667, 0.6667, 0.2338], ["N", 0.3333, 1.0, 0.2338], ["N", 0.1667, 0.1667, 0.2338], ["N", 0.3333, 0.5, 0.2338], ["N", 0.5, 0.8333, 0.2338], ["N", 0.5, 0.3333, 0.2338], ["N", 0.6667, 0.6667, 0.2338], ["N", 0.8333, 1.0, 0.2338], ["N", 0.6667, 0.1667, 0.2338], ["N", 0.8333, 0.5, 0.2338], ["N", 0.0, 0.8333, 0.2338], ["N", 1.0, 0.3333, 0.2338], ["H", 0.3333, 1.0, 0.2554], ["H", 0.1667, 0.1667, 0.2554], ["H", 0.3333, 0.5, 0.2554], ["H", 0.5, 0.8333, 0.2554], ["H", 0.6667, 0.6667, 0.2554], ["H", 0.6667, 0.1667, 0.2554], ["H", 0.8333, 0.5, 0.2554], ["H", 0.0, 0.8333, 0.2554], ["H", 1.0, 0.3333, 0.2554], ["Al", 0.3026, 0.3297, 0.892], ["Al", 0.7938, 0.8171, 0.7786], ["O", 0.6999, 0.8862, 0.7948], ["O", 0.5206, 0.9507, 0.6943], ["O", 0.3759, 0.6174, 0.814], ["N", 0.7947, 0.392, 0.6821], ["O", 0.3331, 0.0778, 0.7966], ["O", 0.9678, 0.6919, 0.8539], ["Y", 0.9899, 0.1423, 0.9257], ["O", 0.5844, 0.3024, 0.7932], ["Al", 0.7891, 0.834, 0.8959], ["Al", 0.5029, 0.3477, 0.9423], ["O", 0.518, 0.9799, 0.9626], ["Y", 0.0306, 0.1975, 0.8283], ["N", 0.6901, 0.0973, 0.7453], ["O", 0.1303, 0.5418, 0.8456], ["Y", 0.9486, 0.9862, 0.7159], ["O", 0.3252, 0.6721, 0.9657], ["O", 0.6846, 0.3452, 0.6305], ["O", 0.1456, 0.8529, 0.9572], ["Y", 0.3179, 0.5611, 0.7706], ["Al", 0.5963, 0.6853, 0.7305], ["N", 0.1732, 0.1427, 0.8978], ["N", 0.767, 0.7829, 0.8587], ["O", 0.4429, 0.2215, 0.7155], ["O", 0.4853, 0.5311, 0.6362], ["N", 0.3329, 0.4044, 0.7421], ["Y", 0.4824, 0.8448, 0.6536], ["O", 0.8893, 0.4844, 0.8145], ["O", 0.6231, 0.7923, 0.9636], ["N", 0.0057, 0.5172, 0.6366], ["Al", 0.3291, 0.478, 0.6556], ["O", 0.3125, 0.947, 0.7375], ["O", 0.5675, 0.0438, 0.8009], ["O", 0.2499, 0.3518, 0.8529], ["N", 0.3509, 0.1975, 0.9581], ["Y", 0.1897, 0.1688, 0.6555], ["Al", 0.0483, 0.6252, 0.8276], ["N", 0.1615, 0.3504, 0.6392], ["N", 0.6729, 0.8477, 0.6389], ["Y", 0.7926, 0.5413, 0.7138], ["Y", 0.0329, 0.8298, 0.6634], ["O", 0.7059, 0.8557, 0.717], ["O", 0.096, 0.6367, 0.8997], ["O", 0.0007, 0.3438, 0.9134], ["O", 0.1848, 0.7658, 0.6761], ["Y", 0.6735, 0.5355, 0.8753], ["O", 0.828, 0.148, 0.6302], ["O", 0.8793, 0.7593, 0.803], ["Al", 0.4785, 0.8112, 0.9509], ["O", 0.3236, 0.3589, 0.6838], ["O", 0.1994, 0.2918, 0.7944], ["N", 0.4802, 0.3487, 0.9011], ["Al", 0.4375, 0.3838, 0.7135], ["N", 0.8322, 0.6526, 0.6381], ["Y", 0.3616, 0.9513, 0.8286], ["Y", 0.4018, 0.2991, 0.8172], ["O", 0.8932, 0.2466, 0.851], ["Y", 0.5817, 0.7697, 0.8356], ["Al", 0.466, 0.9143, 0.8911], ["Al", 0.702, 0.0352, 0.781], ["O", 0.3057, 0.4702, 0.9119], ["O", 0.0412, 0.2349, 0.7381], ["Al", 0.659, 0.6637, 0.9483], ["O", 0.8165, 0.5044, 0.9066], ["O", 0.5147, 0.0318, 0.6336], ["N", 0.0691, 0.0059, 0.834], ["Al", 0.688, 0.0077, 0.7107], ["Y", 0.1148, 0.938, 0.7862], ["N", 0.8523, 0.0924, 0.6862], ["Y", 0.4974, 0.128, 0.7617], ["Y", 0.6769, 0.673, 0.6635], ["N", 0.6689, 0.3456, 0.9562], ["O", 0.2096, 0.911, 0.8772], ["O", 0.1573, 0.5505, 0.7406], ["Y", 0.9346, 0.423, 0.88], ["N", 0.4256, 0.7723, 0.9144], ["N", 0.3, 0.6021, 0.6778], ["Al", 0.4609, 0.6341, 0.9028], ["Al", 0.831, 0.4906, 0.6475], ["O", 0.9396, 0.9386, 0.7613], ["N", 0.6406, 0.671, 0.9107], ["Y", 0.8905, 0.3056, 0.7519], ["Al", 0.2851, 0.5288, 0.8453], ["Al", 0.9204, 0.8223, 0.8388], ["O", 0.4951, 0.9004, 0.8552], ["O", 0.5213, 0.5012, 0.9613], ["Al", 0.5139, 0.2218, 0.8815], ["O", 0.8073, 0.9921, 0.9068], ["N", 0.4973, 0.0806, 0.9045], ["Al", 0.8299, 0.5098, 0.9441], ["O", 0.3692, 0.1796, 0.6353], ["O", 0.1662, 0.7808, 0.8096], ["Y", 0.7386, 0.2564, 0.8241], ["O", 0.8808, 0.7586, 0.6961], ["O", 0.3028, 0.7203, 0.6269], ["N", 0.8246, 0.6688, 0.9596], ["N", 0.9896, 0.9918, 0.6377], ["Al", 0.1777, 0.6312, 0.6538], ["O", 0.8517, 0.1651, 0.9606], ["O", 0.9852, 0.519, 0.9597], ["O", 0.1992, 0.1011, 0.7504], ["Y", 0.3136, 0.7702, 0.7151], ["Al", 0.9784, 0.8286, 0.947], ["Y", 0.5489, 0.1996, 0.6617], ["Al", 0.1865, 0.2476, 0.7579], ["Y", 0.6769, 0.1591, 0.9381], ["O", 0.4543, 0.7116, 0.7409], ["Al", 0.2698, 0.0645, 0.7198], ["O", 0.962, 0.8251, 0.9088], ["O", 0.6752, 0.3202, 0.863], ["Y", 0.7349, 0.5231, 0.791], ["Y", 0.1898, 0.419, 0.7106], ["Y", 0.1729, 0.5567, 0.9307], ["Y", 0.2799, 0.0395, 0.9266], ["Al", 0.188, 0.0559, 0.8656], ["O", 0.861, 0.1905, 0.7932], ["O", 0.5852, 0.5004, 0.8282], ["N", 0.145, 0.024, 0.6921], ["O", 0.8106, 0.4522, 0.7531], ["Al", 0.8362, 0.0097, 0.6493], ["O", 0.3783, 0.152, 0.853], ["O", 0.9918, 0.987, 0.9593], ["N", 0.5946, 0.5495, 0.7065], ["Al", 0.0536, 0.7571, 0.8875], ["O", 0.4373, 0.6174, 0.8662], ["O", 0.6786, 0.6603, 0.7617], ["Y", 0.932, 0.3041, 0.6604]]}, "structure_after_r2scan": {"lattice_angstrom": [[9.567, 5.524, 0.0], [-9.567, 5.524, 0.0], [0.0, 0.0, 47.181]], "sites_fractional": [["Ga", 0.0021, 0.5014, 0.596], ["Ga", 0.1684, 0.832, 0.5867], ["Ga", 0.9988, 0.9987, 0.5976], ["Ga", 0.1626, 0.3357, 0.5987], ["Ga", 0.3307, 0.6715, 0.5917], ["Ga", 0.3406, 0.1715, 0.5957], ["Ga", 0.4986, 0.5054, 0.5963], ["Ga", 0.6711, 0.8349, 0.5976], ["Ga", 0.5052, 0.006, 0.595], ["Ga", 0.669, 0.3364, 0.5919], ["Ga", 0.8327, 0.6637, 0.5979], ["Ga", 0.8331, 0.1649, 0.5917], ["N", 0.1621, 0.6637, 0.5782], ["N", 0.3362, 0.0025, 0.5812], ["N", 0.1695, 0.1686, 0.5834], ["N", 0.3309, 0.5019, 0.5819], ["N", 0.5048, 0.8379, 0.5817], ["N", 0.5009, 0.3394, 0.5814], ["N", 0.6681, 0.6678, 0.5824], ["N", 0.8346, 0.9971, 0.5806], ["N", 0.6669, 0.1682, 0.5797], ["N", 0.8373, 0.5032, 0.5806], ["N", 0.9997, 0.8325, 0.5819], ["N", 0.001, 0.335, 0.5811], ["Ga", 0.1653, 0.6641, 0.5378], ["Ga", 0.3358, 0.0026, 0.539], ["Ga", 0.1664, 0.1673, 0.5414], ["Ga", 0.3326, 0.4988, 0.5404], ["Ga", 0.5024, 0.8348, 0.5402], ["Ga", 0.4999, 0.335, 0.5399], ["Ga", 0.6668, 0.667, 0.5409], ["Ga", 0.8332, 0.9985, 0.5399], ["Ga", 0.667, 0.1669, 0.539], ["Ga", 0.835, 0.5016, 0.5399], ["Ga", 0.997, 0.8331, 0.5398], ["Ga", 0.0013, 0.3343, 0.5401], ["N", 0.0, 0.5, 0.5261], ["N", 0.1667, 0.8333, 0.5261], ["N", 0.0, 0.0, 0.5261], ["N", 0.1667, 0.3333, 0.5261], ["N", 0.3333, 0.6667, 0.5261], ["N", 0.3333, 0.1667, 0.5261], ["N", 0.5, 0.5, 0.5261], ["N", 0.6667, 0.8333, 0.5261], ["N", 0.5, 0.0, 0.5261], ["N", 0.6667, 0.3333, 0.5261], ["N", 0.8333, 0.6667, 0.5261], ["N", 0.8333, 0.1667, 0.5261], ["Ga", 0.0, 0.5, 0.4846], ["Ga", 0.1667, 0.8333, 0.4846], ["Ga", 0.0, 0.0, 0.4846], ["Ga", 0.1667, 0.3333, 0.4846], ["Ga", 0.3333, 0.6667, 0.4846], ["Ga", 0.3333, 0.1667, 0.4846], ["Ga", 0.5, 0.5, 0.4846], ["Ga", 0.6667, 0.8333, 0.4846], ["Ga", 0.5, 0.0, 0.4846], ["Ga", 0.6667, 0.3333, 0.4846], ["Ga", 0.8333, 0.6667, 0.4846], ["Ga", 0.8333, 0.1667, 0.4846], ["N", 0.1667, 0.6667, 0.471], ["N", 0.3333, 1.0, 0.471], ["N", 0.1667, 0.1667, 0.471], ["N", 0.3333, 0.5, 0.471], ["N", 0.5, 0.8333, 0.471], ["N", 0.5, 0.3333, 0.471], ["N", 0.6667, 0.6667, 0.471], ["N", 0.8333, 1.0, 0.471], ["N", 0.6667, 0.1667, 0.471], ["N", 0.8333, 0.5, 0.471], ["N", 0.0, 0.8333, 0.471], ["N", 1.0, 0.3333, 0.471], ["Ga", 0.1667, 0.6667, 0.4295], ["Ga", 0.3333, 1.0, 0.4295], ["Ga", 0.1667, 0.1667, 0.4295], ["Ga", 0.3333, 0.5, 0.4295], ["Ga", 0.5, 0.8333, 0.4295], ["Ga", 0.5, 0.3333, 0.4295], ["Ga", 0.6667, 0.6667, 0.4295], ["Ga", 0.8333, 1.0, 0.4295], ["Ga", 0.6667, 0.1667, 0.4295], ["Ga", 0.8333, 0.5, 0.4295], ["Ga", 0.0, 0.8333, 0.4295], ["Ga", 1.0, 0.3333, 0.4295], ["N", 0.0, 0.5, 0.416], ["N", 0.1667, 0.8333, 0.416], ["N", 0.0, 0.0, 0.416], ["N", 0.1667, 0.3333, 0.416], ["N", 0.3333, 0.6667, 0.416], ["N", 0.3333, 0.1667, 0.416], ["N", 0.5, 0.5, 0.416], ["N", 0.6667, 0.8333, 0.416], ["N", 0.5, 0.0, 0.416], ["N", 0.6667, 0.3333, 0.416], ["N", 0.8333, 0.6667, 0.416], ["N", 0.8333, 0.1667, 0.416], ["Ga", 0.0, 0.5, 0.3745], ["Ga", 0.1667, 0.8333, 0.3745], ["Ga", 0.0, 0.0, 0.3745], ["Ga", 0.1667, 0.3333, 0.3745], ["Ga", 0.3333, 0.6667, 0.3745], ["Ga", 0.3333, 0.1667, 0.3745], ["Ga", 0.5, 0.5, 0.3745], ["Ga", 0.6667, 0.8333, 0.3745], ["Ga", 0.5, 0.0, 0.3745], ["Ga", 0.6667, 0.3333, 0.3745], ["Ga", 0.8333, 0.6667, 0.3745], ["Ga", 0.8333, 0.1667, 0.3745], ["N", 0.1667, 0.6667, 0.3609], ["N", 0.3333, 1.0, 0.3609], ["N", 0.1667, 0.1667, 0.3609], ["N", 0.3333, 0.5, 0.3609], ["N", 0.5, 0.8333, 0.3609], ["N", 0.5, 0.3333, 0.3609], ["N", 0.6667, 0.6667, 0.3609], ["N", 0.8333, 1.0, 0.3609], ["N", 0.6667, 0.1667, 0.3609], ["N", 0.8333, 0.5, 0.3609], ["N", 0.0, 0.8333, 0.3609], ["N", 1.0, 0.3333, 0.3609], ["H", 0.3333, 1.0, 0.3393], ["H", 0.1667, 0.1667, 0.3393], ["H", 0.3333, 0.5, 0.3393], ["H", 0.5, 0.8333, 0.3393], ["H", 0.6667, 0.6667, 0.3393], ["H", 0.6667, 0.1667, 0.3393], ["H", 0.8333, 0.5, 0.3393], ["H", 0.0, 0.8333, 0.3393], ["H", 1.0, 0.3333, 0.3393], ["Ga", 0.9966, 0.5034, 0.9987], ["Ga", 0.166, 0.8359, 0.9972], ["Ga", 0.9968, 0.9975, 0.9986], ["Ga", 0.1665, 0.331, 0.0073], ["Ga", 0.3289, 0.6656, 0.0036], ["Ga", 0.3377, 0.1699, 0.9962], ["Ga", 0.5013, 0.4958, 0.0005], ["Ga", 0.6633, 0.83, 0.0021], ["Ga", 0.5009, 0.9989, 0.0011], ["Ga", 0.6649, 0.3339, 0.9971], ["Ga", 0.8317, 0.6644, 0.0002], ["Ga", 0.8353, 0.1644, 0.9988], ["N", 0.1616, 0.6686, 0.0135], ["N", 0.3325, 0.9997, 0.0122], ["N", 0.1652, 0.1628, 0.0129], ["N", 0.3348, 0.4984, 0.0141], ["N", 0.4984, 0.8321, 0.0154], ["N", 0.5006, 0.3315, 0.0139], ["N", 0.6653, 0.6642, 0.0145], ["N", 0.8323, 0.9977, 0.0135], ["N", 0.6692, 0.1684, 0.0126], ["N", 0.8305, 0.4975, 0.0136], ["N", 0.0001, 0.8335, 0.0131], ["N", 0.0006, 0.3364, 0.013], ["Ga", 0.1645, 0.6676, 0.0548], ["Ga", 0.3326, 0.9997, 0.0539], ["Ga", 0.1669, 0.1636, 0.0551], ["Ga", 0.3356, 0.5011, 0.0561], ["Ga", 0.5006, 0.8343, 0.056], ["Ga", 0.5006, 0.3325, 0.0545], ["Ga", 0.6671, 0.6662, 0.0553], ["Ga", 0.8337, 0.9999, 0.0548], ["Ga", 0.667, 0.1679, 0.0542], ["Ga", 0.8319, 0.4992, 0.0545], ["Ga", 0.0002, 0.833, 0.0544], ["Ga", 0.998, 0.3341, 0.0553], ["N", 0.0, 0.5, 0.0686], ["N", 0.1667, 0.8333, 0.0686], ["N", 0.0, 0.0, 0.0686], ["N", 0.1667, 0.3333, 0.0686], ["N", 0.3333, 0.6667, 0.0686], ["N", 0.3333, 0.1667, 0.0686], ["N", 0.5, 0.5, 0.0686], ["N", 0.6667, 0.8333, 0.0686], ["N", 0.5, 0.0, 0.0686], ["N", 0.6667, 0.3333, 0.0686], ["N", 0.8333, 0.6667, 0.0686], ["N", 0.8333, 0.1667, 0.0686], ["Ga", 0.0, 0.5, 0.1101], ["Ga", 0.1667, 0.8333, 0.1101], ["Ga", 0.0, 0.0, 0.1101], ["Ga", 0.1667, 0.3333, 0.1101], ["Ga", 0.3333, 0.6667, 0.1101], ["Ga", 0.3333, 0.1667, 0.1101], ["Ga", 0.5, 0.5, 0.1101], ["Ga", 0.6667, 0.8333, 0.1101], ["Ga", 0.5, 0.0, 0.1101], ["Ga", 0.6667, 0.3333, 0.1101], ["Ga", 0.8333, 0.6667, 0.1101], ["Ga", 0.8333, 0.1667, 0.1101], ["N", 0.1667, 0.6667, 0.1237], ["N", 0.3333, 1.0, 0.1237], ["N", 0.1667, 0.1667, 0.1237], ["N", 0.3333, 0.5, 0.1237], ["N", 0.5, 0.8333, 0.1237], ["N", 0.5, 0.3333, 0.1237], ["N", 0.6667, 0.6667, 0.1237], ["N", 0.8333, 1.0, 0.1237], ["N", 0.6667, 0.1667, 0.1237], ["N", 0.8333, 0.5, 0.1237], ["N", 0.0, 0.8333, 0.1237], ["N", 1.0, 0.3333, 0.1237], ["Ga", 0.1667, 0.6667, 0.1651], ["Ga", 0.3333, 1.0, 0.1651], ["Ga", 0.1667, 0.1667, 0.1651], ["Ga", 0.3333, 0.5, 0.1651], ["Ga", 0.5, 0.8333, 0.1651], ["Ga", 0.5, 0.3333, 0.1651], ["Ga", 0.6667, 0.6667, 0.1651], ["Ga", 0.8333, 1.0, 0.1651], ["Ga", 0.6667, 0.1667, 0.1651], ["Ga", 0.8333, 0.5, 0.1651], ["Ga", 0.0, 0.8333, 0.1651], ["Ga", 1.0, 0.3333, 0.1651], ["N", 0.0, 0.5, 0.1787], ["N", 0.1667, 0.8333, 0.1787], ["N", 0.0, 0.0, 0.1787], ["N", 0.1667, 0.3333, 0.1787], ["N", 0.3333, 0.6667, 0.1787], ["N", 0.3333, 0.1667, 0.1787], ["N", 0.5, 0.5, 0.1787], ["N", 0.6667, 0.8333, 0.1787], ["N", 0.5, 0.0, 0.1787], ["N", 0.6667, 0.3333, 0.1787], ["N", 0.8333, 0.6667, 0.1787], ["N", 0.8333, 0.1667, 0.1787], ["Ga", 0.0, 0.5, 0.2202], ["Ga", 0.1667, 0.8333, 0.2202], ["Ga", 0.0, 0.0, 0.2202], ["Ga", 0.1667, 0.3333, 0.2202], ["Ga", 0.3333, 0.6667, 0.2202], ["Ga", 0.3333, 0.1667, 0.2202], ["Ga", 0.5, 0.5, 0.2202], ["Ga", 0.6667, 0.8333, 0.2202], ["Ga", 0.5, 0.0, 0.2202], ["Ga", 0.6667, 0.3333, 0.2202], ["Ga", 0.8333, 0.6667, 0.2202], ["Ga", 0.8333, 0.1667, 0.2202], ["N", 0.1667, 0.6667, 0.2338], ["N", 0.3333, 1.0, 0.2338], ["N", 0.1667, 0.1667, 0.2338], ["N", 0.3333, 0.5, 0.2338], ["N", 0.5, 0.8333, 0.2338], ["N", 0.5, 0.3333, 0.2338], ["N", 0.6667, 0.6667, 0.2338], ["N", 0.8333, 1.0, 0.2338], ["N", 0.6667, 0.1667, 0.2338], ["N", 0.8333, 0.5, 0.2338], ["N", 0.0, 0.8333, 0.2338], ["N", 1.0, 0.3333, 0.2338], ["H", 0.3333, 1.0, 0.2554], ["H", 0.1667, 0.1667, 0.2554], ["H", 0.3333, 0.5, 0.2554], ["H", 0.5, 0.8333, 0.2554], ["H", 0.6667, 0.6667, 0.2554], ["H", 0.6667, 0.1667, 0.2554], ["H", 0.8333, 0.5, 0.2554], ["H", 0.0, 0.8333, 0.2554], ["H", 1.0, 0.3333, 0.2554], ["Al", 0.305, 0.3263, 0.8917], ["Al", 0.7988, 0.8106, 0.7784], ["O", 0.7073, 0.8823, 0.7946], ["O", 0.5209, 0.9395, 0.695], ["O", 0.3803, 0.6134, 0.8139], ["N", 0.7951, 0.3889, 0.6819], ["O", 0.3386, 0.0714, 0.7967], ["O", 0.9723, 0.6886, 0.8537], ["Y", 0.9924, 0.1398, 0.9253], ["O", 0.5884, 0.2956, 0.7929], ["Al", 0.792, 0.8308, 0.8954], ["Al", 0.5042, 0.3457, 0.9419], ["O", 0.5204, 0.9784, 0.9624], ["Y", 0.0364, 0.1954, 0.8287], ["N", 0.6966, 0.094, 0.7454], ["O", 0.1347, 0.5368, 0.8456], ["Y", 0.9503, 0.9816, 0.7159], ["O", 0.3269, 0.6703, 0.9653], ["O", 0.6842, 0.3419, 0.6306], ["O", 0.1471, 0.8521, 0.9573], ["Y", 0.3196, 0.5495, 0.7709], ["Al", 0.5987, 0.6777, 0.7307], ["N", 0.175, 0.1396, 0.8975], ["N", 0.7711, 0.7806, 0.8583], ["O", 0.4462, 0.2137, 0.7135], ["O", 0.4858, 0.5287, 0.6359], ["N", 0.3374, 0.3953, 0.7417], ["Y", 0.4842, 0.8408, 0.6539], ["O", 0.8942, 0.4784, 0.8147], ["O", 0.6243, 0.7898, 0.9635], ["N", 0.0064, 0.5128, 0.6365], ["Al", 0.3296, 0.4717, 0.6555], ["O", 0.3165, 0.9404, 0.7373], ["O", 0.5725, 0.0374, 0.8008], ["O", 0.2545, 0.3482, 0.8528], ["N", 0.3529, 0.1948, 0.9577], ["Y", 0.1896, 0.1628, 0.6555], ["Al", 0.0526, 0.6204, 0.8277], ["N", 0.1622, 0.3456, 0.6389], ["N", 0.674, 0.8443, 0.6385], ["Y", 0.7943, 0.5366, 0.714], ["Y", 0.0341, 0.8235, 0.6638], ["O", 0.7079, 0.8498, 0.7181], ["O", 0.0972, 0.6329, 0.8996], ["O", 0.0004, 0.3404, 0.9136], ["O", 0.1799, 0.7539, 0.6775], ["Y", 0.6752, 0.5323, 0.8747], ["O", 0.8305, 0.1453, 0.6302], ["O", 0.8839, 0.7535, 0.8029], ["Al", 0.4805, 0.8094, 0.9505], ["O", 0.3271, 0.3534, 0.6831], ["O", 0.2027, 0.2892, 0.794], ["N", 0.4823, 0.3452, 0.901], ["Al", 0.4406, 0.3761, 0.7127], ["N", 0.8327, 0.6482, 0.6379], ["Y", 0.3646, 0.9464, 0.8287], ["Y", 0.4056, 0.2921, 0.8168], ["O", 0.8962, 0.2419, 0.8512], ["Y", 0.5866, 0.7691, 0.8351], ["Al", 0.4739, 0.9139, 0.8909], ["Al", 0.7086, 0.0312, 0.781], ["O", 0.3082, 0.4676, 0.9115], ["O", 0.0448, 0.226, 0.7379], ["Al", 0.6604, 0.6616, 0.948], ["O", 0.8181, 0.5006, 0.9067], ["O", 0.515, 0.0286, 0.6342], ["N", 0.0747, 0.002, 0.8336], ["Al", 0.6898, 0.0012, 0.7112], ["Y", 0.1199, 0.9316, 0.7861], ["N", 0.8514, 0.0857, 0.6859], ["Y", 0.5025, 0.1204, 0.7617], ["Y", 0.6792, 0.6692, 0.6634], ["N", 0.6703, 0.3442, 0.9562], ["O", 0.2113, 0.9081, 0.8777], ["O", 0.155, 0.5353, 0.7417], ["Y", 0.9347, 0.4187, 0.8797], ["N", 0.4304, 0.7707, 0.914], ["N", 0.2999, 0.5947, 0.6777], ["Al", 0.4638, 0.6316, 0.9024], ["Al", 0.8318, 0.4866, 0.6474], ["O", 0.9453, 0.9291, 0.7607], ["N", 0.6433, 0.6686, 0.9104], ["Y", 0.8992, 0.3047, 0.7527], ["Al", 0.2908, 0.5255, 0.8452], ["Al", 0.9247, 0.8187, 0.8385], ["O", 0.5017, 0.8996, 0.8551], ["O", 0.5229, 0.4994, 0.9611], ["Al", 0.518, 0.2196, 0.8813], ["O", 0.8102, 0.9887, 0.9065], ["N", 0.5024, 0.079, 0.9044], ["Al", 0.8318, 0.5079, 0.9439], ["O", 0.3691, 0.1763, 0.6349], ["O", 0.1701, 0.7748, 0.8095], ["Y", 0.741, 0.2493, 0.8242], ["O", 0.8806, 0.7533, 0.6959], ["O", 0.3008, 0.7207, 0.6273], ["N", 0.8262, 0.667, 0.9595], ["N", 0.9897, 0.9871, 0.6375], ["Al", 0.178, 0.6256, 0.6543], ["O", 0.8535, 0.1632, 0.9607], ["O", 0.9866, 0.517, 0.9597], ["O", 0.2086, 0.0966, 0.7508], ["Y", 0.3147, 0.7615, 0.7156], ["Al", 0.98, 0.8272, 0.9468], ["Y", 0.5477, 0.1974, 0.6621], ["Al", 0.1902, 0.2398, 0.7578], ["Y", 0.6808, 0.1593, 0.9377], ["O", 0.4525, 0.6984, 0.7405], ["Al", 0.2733, 0.0578, 0.7196], ["O", 0.963, 0.8207, 0.9087], ["O", 0.6799, 0.3161, 0.8632], ["Y", 0.7389, 0.5167, 0.7912], ["Y", 0.1946, 0.4117, 0.7108], ["Y", 0.1736, 0.5529, 0.9303], ["Y", 0.2831, 0.0365, 0.9261], ["Al", 0.1912, 0.0525, 0.8655], ["O", 0.8662, 0.1868, 0.7935], ["O", 0.5889, 0.4919, 0.8282], ["N", 0.1466, 0.0186, 0.6921], ["O", 0.816, 0.4485, 0.7531], ["Al", 0.8368, 0.0053, 0.6491], ["O", 0.3821, 0.1481, 0.8532], ["O", 0.992, 0.9843, 0.9592], ["N", 0.596, 0.5433, 0.7061], ["Al", 0.0554, 0.7539, 0.8874], ["O", 0.4438, 0.6145, 0.8659], ["O", 0.6818, 0.653, 0.7618], ["Y", 0.9329, 0.2989, 0.6607]]}, "definitions": "The barrier for holes is the channel's valence edge less the insulator's, and that for electrons is the insulator's conduction edge less the channel's. By our own rule, the glass's valence edge passes over one filled level for every 20 anions, which in oxides usually puts it 0.2 to 0.7 eV under the highest, and with nitrogen can put it further. Its conduction edge passes over up to as many empty levels that are spread over fewer than ten atoms.", "run_times": ["r²SCAN and HSE06 on the channel's crystal (4 atoms): 11 s on 16 vCPUs (Intel Xeon).", "melt, quench and vibrations of the glass with PET-MAD, 6 runs (115 atoms): 1,921 to 2,009 s each on 4 vCPUs (AMD EPYC).", "r²SCAN relaxation of the glass in the DFT code, 6 runs (115 atoms): 174 to 1,419 s each on 16 vCPUs (Intel Xeon).", "levels of the glass in the DFT code, once with HSE06 and twice with dielectric-dependent PBE0, 6 runs (115 atoms): 298 to 704 s each on 16 vCPUs (Intel Xeon).", "melt and quench of the insulator on the channel with PET-MAD, 10 runs (296 atoms): 566 to 2,325 s each on 16 vCPUs (AMD EPYC, Intel Xeon).", "r²SCAN relaxation of the stack in the DFT code, 10 runs (386 atoms): 431 to 2,067 s each on 16 vCPUs (Intel Xeon)."]}